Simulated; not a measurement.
{"formula": "BiPd2F11", "space_group": "I4/mcm", "property": "band gap", "method": {"name": "HSE06, without phonons or spin–orbit coupling, but for the values that name the coupling", "program": "dft", "known_error": "We have no test on such crystals, and in our tests on nine compounds of Pd, Pt or Ir without moments, none an oxide, fluoride or chloride, HSE06 missed the measured gap by 0.3 eV on average, either way."}, "notes": ["If this gap lies between the filled and the empty d levels of Pd, excitations within that shell can absorb light far below it.", "The change that spin–orbit coupling makes to the gap is from HSE06 made self-consistent with it.", "Coordinates of k are in the reciprocal axes of the conventional cell."], "values": {"band_gap_eV": 2.78, "gap_type": "indirect", "valence_top_at": "zone-boundary point k = (0, 0, 1)", "conduction_bottom_at": "zone-boundary point k = (0.5, 0.5, 0)", "least_direct_gap_eV": 2.92, "least_direct_gap_at": "zone-boundary point k = (0.5, 0.5, 0)", "band_gap_with_spin_orbit_eV": 2.7, "least_direct_gap_with_spin_orbit_eV": 2.84}, "structure": {"cell": {"a": 8.758, "c": 10.312}, "sites": [["Bi", "4a", 0, 0, 0.25], ["Pd", "8h", 0.1639, 0.6639, 0], ["F", "4d", 0, 0.5, 0], ["F", "8h", 0.312, 0.812, 0], ["F", "32m", 0.0596, 0.2218, 0.367]], "relaxed_in": "r²SCAN", "starting_structure": "a calculated one from the Alexandria database"}, "ground_state": {"method": "r²SCAN", "program": "dft", "energy_above_hull_meV_per_atom": 10, "band_gap_eV": 1.2, "band_gap_with_spin_orbit_eV": 1.14, "magnetic_order": "none"}, "run_times": {"this_property": ["HSE06 single point with band energies (28 atoms, 45 k-points, bands at 4 k-points): 40 s on 16 vCPUs (AMD EPYC).", "HSE06 single point (28 atoms, 2×2×2 k-mesh): 13 s on 16 vCPUs (AMD EPYC).", "HSE06+SOC single point (28 atoms, 2×2×2 k-mesh): 53 s on 16 vCPUs (AMD EPYC).", "Together these used 28 vCPU-minutes."]}}